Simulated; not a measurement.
{"formula": "K5CrO4F2", "space_group": "Amm2", "property": "relaxed structure and formation energy", "method": {"name": "r²SCAN+U (U = 1 eV on Cr)", "program": "dft", "known_error": "On oxides and halides with a U in our tests, it missed measured formation enthalpies by 0.03 eV per atom and volumes by 1% on average. Its competing phases and elements may have used any of our builds. Put on one zero, their energies agreed within 0.13 meV per atom in nine of ten, but about one magnetic run in fifty ended in another state."}, "notes": ["A learned potential took the relaxation's first steps, and DFT finished it. No distortion of lower symmetry was looked for, except any that an order of spins or orbitals brings, so the crystal may be unstable against one.", "The hull is built from a list of measured and predicted phases of these elements, in the same method. Most of those were relaxed by a learned potential and then loosely by DFT, which in a few left the potential's cell as it was.", "The energies of the metals with a U, and of O₂, F₂ and Cl₂, each have a shift that is fitted to measured formation enthalpies.", "In our tests on fluorides of Cr and Co, the method favoured the metal's higher valence by about 0.2 eV per metal atom, which bears on the energy above the hull.", "A label such as K1 counts that element's sites, in the structure's order.", "The formation energy is relative to bcc K, Cr's fitted energy, O₂'s fitted energy and F₂'s fitted energy.", "Our list of phases has no other structure of this formula, so none was compared.", "r²SCAN+U can choose the wrong magnetic order, or give one to a crystal that really has none."], "caution": "Some of these results are doubtful; see the notes after them.", "structure": {"cell": {"a": 7.616, "b": 9.491, "c": 6.198}, "sites": [["K", "2a", 0, 0, 0], ["K", "8f", 0.2628, 0.1876, 0.481], ["Cr", "2b", 0.5, 0, 0.9799], ["O", "4c", 0.3197, 0, 0.144], ["O", "4e", 0.5, 0.1427, 0.8126], ["F", "4d", 0, 0.2173, 0.7417]], "relaxed_in": "r²SCAN+U (U = 1 eV on Cr)", "before_relaxation": {"source": "a calculated one from the Alexandria database", "space_group": "Amm2", "cell": {"a": 7.623, "b": 9.916, "c": 6.292}, "sites": [["K", "2a", 0, 0, 0], ["K", "8f", 0.2631, 0.1871, 0.4873], ["Cr", "2b", 0.5, 0, 0.9954], ["O", "4c", 0.3175, 0, 0.1613], ["O", "4e", 0.5, 0.1396, 0.8283], ["F", "4d", 0, 0.2101, 0.7501]]}}, "values": {"formation_energy_eV_per_atom": -2.275, "energy_above_hull_meV_per_atom": 39, "band_gap_eV": 0.66, "gap_is_direct": false, "least_direct_gap_eV": 0.8, "density_g_per_cm3": 2.59, "volume_Å3_per_atom": 18.67, "magnetic_order": "ferromagnetic", "kind_of_order_is_decided_in_this_method": false, "net_moment_μB_per_formula_unit": 1.0, "dimensions_of_bonding": 3, "is_polar": true, "nearest_neighbours_Å": {"Cr–O": 1.71, "K–F": 2.59, "K–O": 2.59}, "neighbours": {"K1": "2 O at 2.59 Å and 4 F (2 at 2.61 and 2 at 3.07 Å)", "K2": "2 F at 2.59 and 2.65 Å and 4 O (3 at 2.64 to 2.78 and 1 at 3.16 Å)", "Cr": "4 O at 1.71 Å [CrO₄ tetrahedron, angles 105 to 111°]", "O1": "1 Cr at 1.71 Å and 5 K (1 at 2.59, 2 at 2.78 and 2 at 3.16 Å)", "O2": "1 Cr at 1.71 Å and 4 K (2 at 2.64 and 2 at 2.77 Å)", "F": "6 K (5 at 2.59 to 2.65 and 1 at 3.07 Å)"}, "shortest_distances_of_other_pairs_Å": {"K–K": 3.32, "K–Cr": 3.47}, "lowest_mixture_of_other_formulas": [{"formula": "K3CrO4", "space_group": "Pnma", "share_of_atoms": 0.667, "formation_energy_eV_per_atom": -2.002, "structure_is_from": "Alexandria"}, {"formula": "KF", "space_group": "Fm-3m", "share_of_atoms": 0.333, "formation_energy_eV_per_atom": -2.939, "structure_is_from": "the Materials Project"}], "energy_above_that_mixture_meV_per_atom": 39}, "notes_on_the_results": {"notes": ["Another state ties with parallel spins, which are shown by convention.", "The lowest orders that were compared lie within 1 meV per magnetic atom of each other, so in this method the crystal would order only below about 10 K, if at all, unless other pairs of spins couple more strongly.", "The magnetic order is undecided, since the lowest states are too close to rank with confidence.", "The gap depends on the order: in r²SCAN+U and on the same k-points, another state, with opposed spins and no net moment, has a gap that is 0.10 eV wider.", "Occupations of the d shells' natural orbitals, out of 1 for each spin, with U = 1 eV on Cr: Cr, majority 0.97, 0.43 × 2, 0.41, 0.38 and minority 0.38 × 2, 0.36, 0.33, 0.27.", "The electrons with a U may settle in several states, and this is the lowest that a search found in this cell.", "The band gap is indirect, from a point near k = (0.5, 0, 0.32) to the zone-boundary point k = (0, 1, 0). Both edges of the gap belong to the majority spin. The least direct gap within one spin lies at the zone-boundary point k = (0, 1, 0). Here k is in the reciprocal axes of the conventional cell.", "In our tests on oxides of tetravalent or pentavalent Cr, so narrow a gap in r²SCAN with a U was typically a quarter of HSE06's. So it may be several times too narrow, though the only one that we could set against measurement was too wide."]}, "run_times": {"relaxation_and_ground_state": ["The learned potential PET-OMat, first guess at the structure, which DFT may not use (12 atoms): 7 s on 4 vCPUs (AMD EPYC).", "r²SCAN+U single point, 11 runs (12 atoms): from 16 s (36 k-points, spin-polarised, light settings) to 60 s (180 k-points, spin-polarised) on 4 vCPUs (Intel Xeon), summing to 5.7 min.", "r²SCAN+U single point, 7 runs (spin-polarised): from 14 s (24 atoms, 48 k-points, light settings) to 69 s (24 atoms, 90 k-points) on 16 vCPUs (Intel Xeon), summing to 3.7 min.", "r²SCAN+U search for the lowest filling of the orbitals, 2 runs (12 atoms, 16 k-points, spin-polarised, light settings): 15 to 57 s each on 4 vCPUs (Intel Xeon).", "r²SCAN+U relaxation (12 atoms, 96 k-points, spin-polarised, 6 steps): 10 s on 16 vCPUs (AMD EPYC).", "r²SCAN+U single point with band energies, 2 runs (12 atoms, 180 k-points, spin-polarised): 27 s (bands at 18 k-points) and 62 s (bands at 108 k-points) on 16 vCPUs (Intel Xeon).", "Together these used 1.9 vCPU-hours."]}}